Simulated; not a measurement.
{"property": "formation energy and charge levels of a defect in a 2D semiconductor or insulator", "host": "monolayer ZrS₂ (1T)", "formula": "ZrS2", "defect": "Cr on a site of Zr", "symbol": "Cr_Zr", "series": ["Atoms on a site of Zr, in monolayer ZrS₂, with what is put in changing", "Monolayers with Cr on the site of a cation, with the host changing"], "method": "Plane-wave PAW DFT in our DFT code, on a free-standing monolayer that repeats only in its plane, with no symmetry and no vibrations. r²SCAN+rVV10 made 74 rough relaxations in a cell of 36 sites at one k-point, from different sites, remade bonds, random moves and net spins, and from the lowest neutral shapes among 120 relaxations in the learned potential PET-MAD and in another. r²SCAN+rVV10 relaxed the lowest few at each charge in the main cell of 108 sites at Γ, and HSE06, which has no dispersion here, relaxed the lowest few of those, and each charge's shape at the next. r²SCAN+rVV10 also tried HSE06's lowest. rev-vdW-DF2 relaxed only r²SCAN+rVV10's lowest, or failing that HSE06's. Each of these three functionals has its own lattice, which is held. Forces were brought under 0.025 eV/Å. The charges from −2 to +2 were tried. The screened hybrid is a single point on HSE06's structure. It is r²SCAN with a share of exact exchange that follows the sheet's calculated screening, from 9% at short range to 100% at long range. Spin–orbit coupling is only in the values that name it, which are single points with any moment along the normal. Each listed charge's lowest state in the main cell was tested by our DFT code's search for lower electronic states. A charged cell is corrected to a lone defect by our own form of the dielectric-slab correction (after Komsa and others, Phys. Rev. X 4, 031044), with r²SCAN+rVV10's static polarisabilities and the far atoms' potentials.", "lab_check_and_known_error": "This kind missed its lab check for levels, sites and ionisation energies, and passed it for the type of doping. The levels were measured by tunnelling in Mo and W dichalcogenides on substrates, while these sheets are free, and are themselves uncertain by 0.1 to 0.35 eV. With spin–orbit shifts added, HSE06's one-electron levels missed 21 measured depths by 0.30 eV on average (14% of the gap, against a mark of 10%), mostly by being shallower, and ordered 87% of clearly different pairs rightly. Its charge transition levels missed 12 by 0.29 eV (15%), the screened hybrid's by 0.27 (14%), and both ordered only 55% rightly. HSE06 had the measured type of doping in 24 of 26 cases, and the site, shape or spin in 10 of 14, some of them measured on thicker crystals, and two hosts' ionisation energies missed by 3% on average. Before doubtful measurements were set aside those were 25 of 29, 10 of 15 and, for three hosts, 6%. No formation energy was checked against a measurement. In r²SCAN+rVV10, and mostly in Mo and W dichalcogenides, a cell about twice as large moved formation energies and levels by 0.02 eV on average (under 1% of the mean energy or gap), though a shallow carrier's can move by 0.2. In that functional VASP repeated 49 formation energies to 0.02 eV on average (0.7% of their mean size), and 99 levels to under 0.01 eV (0.3% of the gap). In 59 cases from across this kind, a search with three times the starts found an HSE06 state that was over 0.1 eV lower (4% of a typical gap) at 10 of 195 charges, by up to 0.85 eV, though at none in a Mo or W dichalcogenide.", "definitions": "A defect counts as named while its guests stay near their sites and no other atom leaves its own by most of a bond. Other defects of the same atoms, such as swaps, weren't searched in full. Charge transition levels are thermodynamic, between the lowest shapes and spins found at each charge, and include the weakly screened energy of charging a sheet in vacuum. Of the band gaps, only the screened hybrid's and G₀W₀'s have that energy too, so a level just beyond another method's edge (a negative depth) can be inside a free sheet's gap. The screened hybrid's depths can be a few tenths of an eV too large, as its gap is mostly wider than G₀W₀'s and lacks spin–orbit coupling. A substrate or a dielectric would narrow the gap, and make donors and acceptors shallower. A carrier spreads over the cell if its mean weight on the outer half of the atoms is over 60% of that on all. A charge that is only such a carrier isn't counted, and a method that doesn't hold a charge has no value for its levels. A defect that is positive at mid-gap acts as a donor, and one that is negative as an acceptor, while a neutral one may still be a deep trap. There two charges are given where a level lies within 0.1 eV, and a neutral defect's spread carrier counts as given up. The screening length is 2π times the in-plane polarisability. One-electron levels are Kohn–Sham eigenvalues above that method's valence band, aligned by the far atoms with no charge correction. They're among the ten bands on either side of the last filled one, less those that spread over the cell. Without spin or spin–orbit coupling each holds two electrons. HSE06's solid reservoirs have r²SCAN+rVV10's cells, which are scaled to its own minimum unless they hold layers, chains or molecules. In a limit that is rich in one of the host's elements, the monolayer sets the other's, and no further compound is considered. A method in which the monolayer is unstable against its elements has no such limits. Heights count from the bent sheet, and nearest atoms are in Å from the defect's middle, with z along the normal. Moments are Hirshfeld's. A small v is a vacancy.", "notes": ["The functionals differ over magnetic metals, and HSE06 suits them least, so formation energies from metallic Cr are less sure, though the levels don't rest on that. In HSE06, r²SCAN+rVV10 and rev-vdW-DF2 that metal has 3.2, 2.4 and 0.7 μB, and a cohesion of 2.8, 3.7 and 4.3 eV an atom.", "Cr_Zr(0) has another spin within 0.05 eV in HSE06, so its spin is undecided.", "Cr_Zr(0) has opposed moments in HSE06, which favours them, so it may be a broken-symmetry stand-in for the true spin state. Its largest moment is 3.0 μB there, and 2.9 in r²SCAN+rVV10.", "At the charge -2, HSE06 didn't hold a further electron at the defect.", "In the screened hybrid the charge +2 isn't listed as stable, since it's the lowest only at Fermi levels where the perfect sheet itself traps carriers, or within 0.05 eV of those."], "host_values": {"lattice_constants_Å": {"HSE06": [3.678], "r²SCAN+rVV10": [3.678], "rev-vdW-DF2": [3.664]}, "bonds_in_HSE06_Å": {"Zr–S": [2.56]}, "band_gap_eV": {"HSE06": 2.05, "screened hybrid": 2.86, "r²SCAN+rVV10": 1.54, "rev-vdW-DF2": 1.14, "r²SCAN+rVV10 with spin–orbit coupling": 1.49, "G₀W₀ from r²SCAN, on HSE06's structure": 2.77}, "valence_band_from_the_vacuum_eV": {"HSE06": -7.11, "screened hybrid": -7.51, "r²SCAN+rVV10": -6.8, "rev-vdW-DF2": -6.59, "r²SCAN+rVV10 with spin–orbit coupling": -6.76}, "static_screening_length_in_r²SCAN+rVV10_Å": 122.3, "carriers_trapped_by_the_perfect_sheet": {"about": "In the same cells and methods, the sheet with no defect was searched for a pair of holes or of electrons that traps itself, from joined atoms and broken bonds, and in HSE06 for a single carrier, from a few distortions. A positive depth means that they are lower trapped than in the band, and a negative one that the state is metastable. No barrier to trapping was calculated, and none of this was checked against a measurement.", "states": [{"carriers": "two holes", "structure_in_HSE06": "Of the host's atoms, these have drawn together: S–S from 3.68 to 2.08 Å. Of the host's atoms, these have drawn apart: S–Zr from 2.56 to 3.67 Å (×2). The sheet bends by 0.3 Å across the cell.", "transition": "(+2/0)", "above_the_valence_band_eV": {"HSE06": -0.04, "screened hybrid": 0.24, "r²SCAN+rVV10": -0.44}}]}, "formation_energy_eV_per_formula_unit": {"HSE06": -5.29, "r²SCAN+rVV10": -5.19, "rev-vdW-DF2": -4.7}}, "formation_energy_when_neutral_eV": {"caution": "Some of these results are doubtful; see the notes after them.", "from bcc Cr and hcp Zr": {"HSE06": 4.11, "r²SCAN+rVV10": 3.93, "rev-vdW-DF2": 3.91}, "on the two limits": "They are lower bounds, since a guest's own compounds with the host's elements may form first, which can raise them by several eV.", "Zr-rich, with Cr from bcc Cr": {"HSE06": 4.11, "r²SCAN+rVV10": 3.93, "rev-vdW-DF2": 3.91}, "S-rich, with Cr from bcc Cr": {"HSE06": -1.18, "r²SCAN+rVV10": -1.26, "rev-vdW-DF2": -0.79}, "notes_on_the_results": {"caution": ["A carrier spreads over the cell, so this value depends on the cell's size. In r²SCAN+rVV10 it moves by +0.11 eV from Γ to the zone's boundary."]}}, "charge_with_the_Fermi_level_at_mid_gap": {"HSE06": "-1", "screened hybrid": "-1", "r²SCAN+rVV10": "-1", "rev-vdW-DF2": "-1"}, "charges_stable_within_the_gap": {"HSE06": [1, -1], "screened hybrid": [1, -1]}, "charge_transition_levels": [{"transition": "(+2/+1)", "from_the_vacuum_eV": {"HSE06": -7.49, "screened hybrid": -7.41, "r²SCAN+rVV10": -7.13, "rev-vdW-DF2": -6.83, "r²SCAN+rVV10 with spin–orbit coupling": -7.13}, "above_the_valence_band_eV": {"HSE06": -0.38, "screened hybrid": 0.09, "r²SCAN+rVV10": -0.33, "rev-vdW-DF2": -0.23, "r²SCAN+rVV10 with spin–orbit coupling": -0.37}, "below_the_conduction_band_eV": {"HSE06": 2.44, "screened hybrid": 2.76, "r²SCAN+rVV10": 1.87, "rev-vdW-DF2": 1.37, "r²SCAN+rVV10 with spin–orbit coupling": 1.86}, "notes_on_the_results": {"caution": ["In HSE06 and the screened hybrid the perfect sheet's own level for trapped holes is deeper than this one or within 0.2 eV of it, so in this step the defect holds them little better, if at all."]}}, {"transition": "(+1/0)", "caution": "Some of these results are doubtful; see the notes after them.", "from_the_vacuum_eV": {"HSE06": -6.43, "screened hybrid": -6.62, "r²SCAN+rVV10": -6.82, "rev-vdW-DF2": -6.88, "r²SCAN+rVV10 with spin–orbit coupling": -6.86}, "above_the_valence_band_eV": {"HSE06": 0.67, "screened hybrid": 0.89, "r²SCAN+rVV10": -0.02, "rev-vdW-DF2": -0.28, "r²SCAN+rVV10 with spin–orbit coupling": -0.1}, "below_the_conduction_band_eV": {"HSE06": 1.38, "screened hybrid": 1.97, "r²SCAN+rVV10": 1.55, "rev-vdW-DF2": 1.42, "r²SCAN+rVV10 with spin–orbit coupling": 1.59}, "notes_on_the_results": {"caution": ["A carrier spreads over the cell at one of the two charges, so this value depends on the cell's size. In r²SCAN+rVV10 it moves by +0.04 eV from Γ to the zone's boundary. In HSE06 the charge 0 is never the lowest (negative U)."]}}, {"transition": "(0/-1)", "caution": "Some of these results are doubtful; see the notes after them.", "from_the_vacuum_eV": {"HSE06": -6.87, "screened hybrid": -6.88, "r²SCAN+rVV10": -6.6, "rev-vdW-DF2": -6.38, "r²SCAN+rVV10 with spin–orbit coupling": -6.56}, "above_the_valence_band_eV": {"HSE06": 0.24, "screened hybrid": 0.63, "r²SCAN+rVV10": 0.2, "rev-vdW-DF2": 0.22, "r²SCAN+rVV10 with spin–orbit coupling": 0.19}, "below_the_conduction_band_eV": {"HSE06": 1.82, "screened hybrid": 2.23, "r²SCAN+rVV10": 1.34, "rev-vdW-DF2": 0.92, "r²SCAN+rVV10 with spin–orbit coupling": 1.3}, "notes_on_the_results": {"caution": ["A carrier spreads over the cell, so this is a shallow, band-like level whose depth is mostly set by the cell's size, above all in the screened hybrid. In r²SCAN+rVV10 it moves by -0.10 eV from Γ to the zone's boundary. In HSE06 the charge 0 is never the lowest (negative U)."]}}, {"transition": "(+1/-1)", "from_the_vacuum_eV": {"HSE06": -6.65, "screened hybrid": -6.75, "r²SCAN+rVV10": -6.71, "rev-vdW-DF2": -6.63, "r²SCAN+rVV10 with spin–orbit coupling": -6.71}, "above_the_valence_band_eV": {"HSE06": 0.46, "screened hybrid": 0.76, "r²SCAN+rVV10": 0.09, "rev-vdW-DF2": -0.03, "r²SCAN+rVV10 with spin–orbit coupling": 0.05}, "below_the_conduction_band_eV": {"HSE06": 1.6, "screened hybrid": 2.1, "r²SCAN+rVV10": 1.45, "rev-vdW-DF2": 1.17, "r²SCAN+rVV10 with spin–orbit coupling": 1.45}}], "agreement_of_the_methods": "HSE06, r²SCAN+rVV10 and rev-vdW-DF2 agree on the sign of the formation energy from the elements, and span 0.20 eV, or 5% of the largest. HSE06, screened hybrid, r²SCAN+rVV10 and rev-vdW-DF2 agree on its charge at mid-gap. From the vacuum, the 4 functionals' (+2/+1) levels span 0.66 eV, or 32% of HSE06's gap. From the vacuum, the 4 functionals' (+1/0) levels span 0.45 eV, or 22% of HSE06's gap. From the vacuum, the 4 functionals' (0/-1) levels span 0.50 eV, or 24% of HSE06's gap. From the vacuum, the 4 functionals' (+1/-1) levels span 0.12 eV, or 6% of HSE06's gap.", "states": [{"charge": 2, "method": "HSE06", "net_spin_μB": 2, "structure": "One Cr lies 0.50 Å sideways from a site of Zr, with 6 S at 2.21 (×2), 2.38 (×2) and 2.47 (×2) Å and 3 Zr at 3.32 and 3.48 (×2) Å. Around a taken site of Zr, S–S has closed from 3.68 to 3.23 Å (×2). Of the host's atoms, these have drawn together: S–S from 3.57 to 2.14 Å. The sheet bends by 0.3 Å across the cell.", "largest_moments_μB": ["Cr 2.33", "S -0.10", "S -0.10"], "Bader_charges_e": ["Cr +1.44"], "one_electron_levels_in_the_gap_eV": {"HSE06": ["0.80: up, empty, 51% on S, 40% on Cr, 9% on Zr", "1.95: up, empty, 56% on S, 27% on Cr, 17% on Zr"], "r²SCAN+rVV10 with spin–orbit coupling": ["0.28: empty", "1.35: empty"]}, "charge_correction_eV": 1.76, "nearest_atoms": ["Cr 0.00 0.00 0.00", "S 2.13 0.66 -0.84", "S 2.13 -0.66 0.85", "S -1.34 -1.08 1.40", "S -1.34 1.08 -1.39", "S 0.31 -1.92 -1.52", "S 0.31 1.92 1.53", "Zr -3.32 0.00 0.00", "Zr -1.37 -3.19 -0.19", "Zr -1.37 3.20 0.19", "Zr 2.29 -3.21 -0.45", "Zr 2.29 3.22 0.45"], "next_states_found": [{"higher_by_eV": {"HSE06": 0.05}, "net_spin_μB": 2, "structure": "One S lies 0.67 Å beyond the sheet's outer plane of atoms, with 1 S at 1.97 Å and 1 Cr at 2.36 Å. One Cr lies 0.05 Å along the normal and 0.21 Å sideways from a site of Zr, with 6 S at 2.36, 2.40 (×2), 2.43, 2.45 and 2.49 Å and 3 Zr at 3.47, 3.59 and 3.72 Å. A site of S is empty, and around it Zr–Zr is 4.18 Å, against 3.68 Å in the perfect sheet. Those two sites are 2.56 Å apart. Of the host's atoms, these have drawn apart: S–Zr from 2.56 to 3.33 Å. The sheet bends by 0.2 Å across the cell. Its moments are opposed (a broken-symmetry state), so this isn't a true gap between multiplets."}, {"higher_by_eV": {"HSE06": 0.07}, "net_spin_μB": 2, "structure": "One Cr lies 0.20 Å along the normal and 0.08 Å sideways from a site of Zr, with 6 S at 2.28 (×2), 2.37 (×2), 2.44 and 2.46 Å and 2 Zr at 3.61 Å. Of the host's atoms, these have drawn together: S–S from 3.68 to 2.04 Å. Of the host's atoms, these have drawn apart: S–Zr from 2.56 to 3.61 Å and S–Zr from 2.56 to 3.62 Å. The sheet bends by 0.2 Å across the cell."}]}, {"charge": 1, "method": "HSE06", "net_spin_μB": 3, "structure": "One Cr lies 0.43 Å sideways from a site of Zr, with 6 S at 2.34 (×2), 2.39 (×2) and 2.48 (×2) Å and 3 Zr at 3.31 and 3.44 (×2) Å. Of the host's atoms, these have drawn together: S–S from 3.57 to 2.15 Å. The sheet bends by 0.2 Å across the cell.", "largest_moments_μB": ["Cr 2.86"], "Bader_charges_e": ["Cr +1.40"], "one_electron_levels_in_the_gap_eV": {"HSE06": [], "r²SCAN+rVV10 with spin–orbit coupling": ["0.05: filled", "1.45: empty"]}, "charge_correction_eV": 0.45, "nearest_atoms": ["Cr 0.00 0.00 -0.01", "S 2.13 -0.65 0.85", "S 2.13 0.65 -0.86", "S -1.51 1.07 -1.43", "S -1.50 -1.07 1.42", "S 0.27 1.96 1.49", "S 0.27 -1.96 -1.50", "Zr -3.31 0.00 0.00", "Zr -1.44 3.13 0.08", "Zr -1.44 -3.13 -0.09", "Zr 2.23 3.20 0.40", "Zr 2.23 -3.21 -0.41"], "next_states_found": [{"higher_by_eV": {"HSE06": 0.05}, "net_spin_μB": 3, "structure": "One Cr lies 0.08 Å along the normal from a site of Zr, with 6 S at 2.40 (×2), 2.42 (×2), 2.46 and 2.48 Å and 4 Zr at 3.57 (×2) and 3.74 (×2) Å. Of the host's atoms, these have drawn together: S–S from 3.68 to 2.07 Å. Of the host's atoms, these have drawn apart: S–Zr from 2.56 to 3.69 Å (×2). The sheet bends by 0.2 Å across the cell."}]}, {"charge": 0, "method": "HSE06", "net_spin_μB": 2, "structure": "One Cr lies on a site of Zr, with 6 S at 2.47 Å and 6 Zr at 3.59 Å.", "largest_moments_μB": ["Cr 2.96"], "Bader_charges_e": ["Cr +1.43"], "holes_spread_over_the_cell": 1, "one_electron_levels_in_the_gap_eV": {"HSE06": [], "r²SCAN+rVV10 with spin–orbit coupling": []}, "nearest_atoms": ["Cr 0.00 0.00 0.01", "S 0.00 -2.02 -1.40", "S 1.75 1.02 -1.40", "S -1.76 1.02 -1.40", "S 0.00 2.03 1.41", "S -1.76 -1.02 1.41", "S 1.76 -1.02 1.41", "Zr -1.80 3.11 0.01", "Zr 1.80 -3.11 0.00", "Zr 3.59 0.00 0.00", "Zr -3.59 0.00 0.01", "Zr 1.80 3.11 0.01", "Zr -1.80 -3.11 0.00"], "next_states_found": [{"higher_by_eV": {"HSE06": 0.0}, "net_spin_μB": 4, "structure": "One Cr lies on a site of Zr, with 6 S at 2.47 Å and 6 Zr at 3.59 Å."}, {"higher_by_eV": {"HSE06": 1.15}, "net_spin_μB": 2, "structure": "One Cr lies 0.42 Å sideways from a site of Zr, with 6 S at 2.34 (×2), 2.39 (×2) and 2.48 (×2) Å and 3 Zr at 3.32 and 3.45 (×2) Å. Of the host's atoms, these have drawn together: S–S from 3.57 to 2.16 Å. The sheet bends by 0.2 Å across the cell. Its moments are opposed (a broken-symmetry state), so this isn't a true gap between multiplets."}]}, {"charge": -1, "method": "HSE06", "net_spin_μB": 3, "structure": "One Cr lies on a site of Zr, with 6 S at 2.47 Å and 6 Zr at 3.59 Å.", "largest_moments_μB": ["Cr 2.96"], "Bader_charges_e": ["Cr +1.44"], "one_electron_levels_in_the_gap_eV": {"HSE06": [], "r²SCAN+rVV10 with spin–orbit coupling": []}, "charge_correction_eV": 0.45, "nearest_atoms": ["Cr 0.00 0.00 0.00", "S 0.00 -2.03 -1.40", "S 1.76 1.01 -1.40", "S 1.76 -1.01 1.40", "S -1.76 1.02 -1.40", "S -1.76 -1.01 1.40", "S 0.00 2.03 1.40", "Zr -1.80 3.11 0.00", "Zr 1.79 -3.11 0.00", "Zr 3.59 0.00 0.00", "Zr 1.80 3.11 0.00", "Zr -1.80 -3.11 0.00", "Zr -3.59 0.00 0.00"]}], "lowest_neutral_shapes_of_the_search": [{"method": "r²SCAN+rVV10, roughly, in the small cell", "above_the_lowest_eV": 0.0, "net_spin_μB": 2, "structure": "One Cr lies on a site of Zr, with 6 S at 2.42 (×4) and 2.44 (×2) Å and 6 Zr at 3.62 Å."}, {"method": "r²SCAN+rVV10, roughly, in the small cell", "above_the_lowest_eV": 1.71, "net_spin_μB": 2, "structure": "One Cr lies 0.06 Å along the normal from a site of Zr, with 6 S at 2.40 (×4), 2.47 and 2.49 Å and 4 Zr at 3.55 (×2) and 3.74 (×2) Å. Of the host's atoms, these have drawn together: S–S from 3.68 to 2.08 Å. Of the host's atoms, these have drawn apart: S–Zr from 2.57 to 3.71 Å and S–Zr from 2.57 to 3.72 Å."}], "run_times": ["r²SCAN+rVV10 single point in our DFT code (36 atoms): 11 s on 4 vCPUs (AMD EPYC).", "r²SCAN+rVV10 rough relaxations of the search, up to eight in turn, in our DFT code, 18 runs (36 atoms): 36 to 3,140 s each on 4 vCPUs (AMD EPYC, Intel Xeon).", "relaxations with a learned potential, and not DFT (36 atoms): 12 s on one shared H100.", "relaxations with the learned potential PET-MAD, and not DFT (36 atoms): 53 s on 16 vCPUs (Intel Xeon).", "r²SCAN+rVV10 single point in our DFT code, 6 runs (108 atoms): 29 to 226 s each on 16 vCPUs (AMD EPYC, Intel Xeon).", "r²SCAN+rVV10 relaxation in our DFT code, 14 runs (108 atoms): 65 to 542 s each on 16 vCPUs (AMD EPYC, AMD EPYC 9755, Intel Xeon, Intel Xeon 6975P-C).", "HSE06 single point in our DFT code (108 atoms): 15 s on one H200.", "HSE06 relaxation in our DFT code, 11 runs (108 atoms): 15 to 30 s each on one H100.", "HSE06 relaxation in our DFT code, 4 runs (108 atoms): 219 to 536 s each on 16 vCPUs (AMD EPYC, Intel Xeon).", "HSE06 search for a lower electronic state in our DFT code, 6 runs (108 atoms): 36 to 62 s each on one H100.", "r²SCAN+rVV10 search for a lower electronic state in our DFT code, 5 runs (108 atoms): 168 to 522 s each on 16 vCPUs (AMD EPYC, Intel Xeon).", "screened hybrid single point in our DFT code (108 atoms): 24 s on one H100.", "screened hybrid single point with a search for a lower electronic state in our DFT code, 4 runs (108 atoms): 75 to 150 s each on one H100.", "rev-vdW-DF2 single point in our DFT code (108 atoms): 21 s on 16 vCPUs (AMD EPYC).", "rev-vdW-DF2 relaxation with a search for a lower electronic state in our DFT code, 4 runs (108 atoms): 130 to 711 s each on 16 vCPUs (AMD EPYC, Intel Xeon).", "r²SCAN+rVV10 spin–orbit single point in our DFT code (108 atoms): 16 s on one H200.", "r²SCAN+rVV10 spin–orbit single point with a search for a lower electronic state in our DFT code, 4 runs (108 atoms): 25 to 61 s each on one H100."]}